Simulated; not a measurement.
{"formula": "Ba4PtP", "space_group": "P2/m", "property": "relaxed structure and formation energy", "method": {"name": "r²SCAN+rVV10", "program": "dft", "known_error": "On layered crystals in our tests, it missed measured formation enthalpies by 0.08 eV per atom and volumes by 1.9% on average. Its competing phases and elements may have used any of our builds. Put on one zero, their energies agreed within 0.13 meV per atom in nine of ten, but about one magnetic run in fifty ended in another state."}, "notes": ["A learned potential took the relaxation's first steps, and DFT finished it. No distortion of lower symmetry was looked for, except any that an order of spins or orbitals brings, so the crystal may be unstable against one.", "In our tests the cohesive energies of 22 transition metals missed by 0.4 eV per atom on average, and a compound carries its elements' errors in proportion.", "The states at the Fermi level are averaged over about 0.1 eV.", "A label such as Ba1 counts that element's sites, in the structure's order.", "The formation energy is relative to bcc Ba, fcc Pt and black P (measured enthalpies usually start from red P or else from white P, which lies higher)."], "structure": {"cell": {"a": 7.769, "b": 4.573, "c": 7.969, "beta": 89.12}, "sites": [["Ba", "2m", 0.2185, 0, 0.6689], ["Ba", "2n", 0.2199, 0.5, 0.1671], ["Pt", "1a", 0, 0, 0], ["P", "1f", 0, 0.5, 0.5]], "relaxed_in": "r²SCAN+rVV10", "before_relaxation": {"source": "a calculated one from the Alexandria database", "space_group": "P2/m", "cell": {"a": 7.793, "b": 4.649, "c": 8.094, "beta": 90.58}, "sites": [["Ba", "2m", 0.2165, 0, 0.6734], ["Ba", "2n", 0.2193, 0.5, 0.1739], ["Pt", "1a", 0, 0, 0], ["P", "1f", 0, 0.5, 0.5]]}}, "values": {"formation_energy_eV_per_atom": -0.814, "cohesive_energy_eV_per_atom": 3.91, "band_gap_eV": 0.0, "states_at_fermi_level_per_eV_per_atom": 0.44, "unenhanced_sommerfeld_coefficient_mJ_per_K2_per_mol_of_atoms": 1.04, "density_g_per_cm3": 4.55, "volume_Å3_per_atom": 47.19, "magnetic_order": "antiferromagnetic", "kind_of_order_is_decided_in_this_method": true, "net_moment_μB_per_formula_unit": 0.0, "dimensions_of_bonding": 2, "is_polar": false, "nearest_neighbours_Å": {"Ba–Pt": 3.12, "Ba–P": 3.13}, "neighbours": {"Ba1": "1 Pt at 3.12 Å and 2 P at 3.16 Å", "Ba2": "1 P at 3.13 Å and 2 Pt at 3.16 Å", "Pt": "6 Ba (2 at 3.12 and 4 at 3.16 Å) [octahedron, angles 86 to 94°]", "P": "6 Ba (2 at 3.13 and 4 at 3.16 Å) [PBa₆ octahedron, angles 86 to 94°]"}, "energy_above_hull_meV_per_atom": null}, "notes_on_the_results": {"notes": ["The energy above the hull has no value, since the competing phases weren't searched for spins that no one atom holds, which could lower them too. Nor were the elements, so the formation energy may be too low. The crystal's state without spin lies at least 65 meV per atom above the hull, by our list of measured and predicted phases in the same method, and perhaps much more.", "The strongest bonds, judged by their lengths, form layers, and the shortest contact between those is Ba–Ba at 5.07 Å.", "The spin density's absolute value adds up to 0.94 μB per formula unit, and the moments within atomic spheres, without their signs, to 0.04. Before it's relaxed, this state lies 7.2 meV per atom below the one without spin. Another pattern of the spins is too close in energy to rank, so the pattern is in doubt, and with it the bands near the Fermi level. DFT often gives a metal weak moments that the real one lacks, so this one's may not be real.", "Its bands and formation energy have no values with spin–orbit coupling, since the run with it ended with other moments than the run without, which may or may not be the coupling's doing. Those runs have no gap, with the coupling or without it."]}, "run_times": {"relaxation_and_ground_state": ["The learned potential PET-MAD, first guess at the structure, which DFT may not use (6 atoms): 15 s on 4 vCPUs (Intel Xeon).", "r²SCAN+rVV10 single point, 2 runs (6 atoms): 10 s (120 k-points, light settings) and 25 s (36 k-points, spin-polarised) on 4 vCPUs (AMD EPYC).", "r²SCAN+rVV10 single point (6 atoms, 120 k-points, spin-polarised, light settings): 15 s on 16 vCPUs (AMD EPYC).", "r²SCAN+rVV10 relaxation, 2 runs (6 atoms): 30 s (320 k-points, 6 steps) and 45 s (144 k-points, spin-polarised, 7 steps) on 16 vCPUs (AMD EPYC).", "r²SCAN+rVV10 single point, 27 runs: from 10 s (6 atoms, 64 k-points, light settings) to 4.6 min (12 atoms, 192 k-points, spin-polarised) on 4 vCPUs (Intel Xeon), summing to 43 min.", "r²SCAN+rVV10 single point (12 atoms, 360 k-points, spin-polarised): 2.0 min on 16 vCPUs (Intel Xeon).", "r²SCAN+rVV10 relaxation (12 atoms, 192 k-points, spin-polarised, 5 steps): 6.0 min on 16 vCPUs (Intel Xeon).", "r²SCAN+rVV10 single point with band energies (12 atoms, 192 k-points, bands at 140 k-points, spin-polarised): 1.7 min on 16 vCPUs (Intel Xeon).", "r²SCAN+rVV10 single point with density of states (12 atoms, 32 k-points, 256-point k-mesh for the density of states, spin-polarised): 5.2 min on 4 vCPUs (Intel Xeon).", "r²SCAN+rVV10+SOC single point with density of states (12 atoms, 32 k-points, 256-point k-mesh for the density of states): 6.3 min on 16 vCPUs (Intel Xeon).", "Together these used 8.0 vCPU-hours."]}}